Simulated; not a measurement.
{"step": "SiClI3* → SiClI2* + I*", "face": "NiSi(111)", "about": "Part of a network of reactions for the thermal atomic layer deposition of NiSi on itself. The slab was cut from the crystal at rev-vdW-DF2's lattice (a = 5.156, b = 3.364, c = 5.600 Å), and is 8.2 Å thick, with its lowest 57% of atoms held and Ni and Si outermost. In rev-vdW-DF2 it had the lowest surface energy, by only 1 to 3%, of 39 endings of 9 low-index faces that aren't polar, each in its smallest cell, at chemical potentials midway between those of the film's equilibria with its two neighbouring solids. In rev-vdW-DF2's tests of this slab with Cl, CO and an adatom, a finer k-mesh than the energies' moved an energy of adsorption by up to 0.01 eV (0.8%), a wider cell (where the site was the same) by 0.009 eV (0.7%), and more held layers by 0.03 eV (2.3%), where the percentages are of those energies' mean size.", "method": "Plane-wave PAW DFT in our DFT code. rev-vdW-DF2 made the structures and vibrations, from starts that learned potentials proposed, and r²SCAN+rVV10, optB88-vdW and RPBE are single points on those structures. optB88-vdW is close kin to rev-vdW-DF2, so their agreement shows little, and RPBE has no dispersion, so it binds large fragments too weakly. A star marks what is adsorbed. Each fragment is alone in its cell on a clean face, where a film that grows is crowded and rough. Energies are electronic, with no zero-point energy unless they say so. The slab is Ni42Si48, with its lowest 51 atoms held, in a cell of 1.16 nm² by 27.5 Å, with a dipole correction. Its k-mesh is 2×2 shifted for structures and 3×3 shifted for energies, which are extrapolated from a Gaussian smearing of 0.2 eV. Each energy had a search for lower electronic states. rev-vdW-DF2's also tested for a magnet, and the other methods have spin only where it found one. Wavenumbers are with the slab held still, so by the reduced mass the stretch of a bond to one of its atoms is too low, by up to about half where that atom is much the lighter. Reactants and products are each at their lowest found, and apart, from runs that aren't among those timed here. For a metal complex that any cycle doses, a whole silane, H2, O2, O3 and N2O, that is only among the forms in which it lands from the gas. Free molecules and solids were relaxed in rev-vdW-DF2 too, in cells and meshes of their own, and each method has one cutoff for them and the slab. Atoms count as bonded within 1.22 times the sum of their covalent radii plus 0.1 Å, and hollows of different stacking aren't told apart.", "search": "The learned potential PET-MAD began 18 scans and 40 guesses with the bonds half made, and refined the lowest, which it also tried at 24 other places. Another learned potential climbed from 32 copies of the lowest tops. DFT tried 3 of the lowest paths, and a lower one may exist. Moves between sites and conformers are taken to be faster than the step. One calculator jumped between all these structures, which is the likely cause of any warning on its trajectory's energy.", "known_errors": ["Against 15 barriers of small molecules on Ru, Rh, Ir and NiAl, derived from measurements (three are those of functionals that match molecular beams, one of them RPBE), the mean absolute error was 0.41 eV (46% of the mean size) in rev-vdW-DF2, 0.50 (55%) in r²SCAN+rVV10, 0.35 (39%) in optB88-vdW and 0.16 (18%) in RPBE. On average rev-vdW-DF2 put the 7 from the gas 0.56 eV (77%) too low, the 5 splittings on the surface 0.29 eV (31%) too low and the 3 recombinations 0.28 eV (22%) too high. In rev-vdW-DF2, 29 differences between them of over 0.2 eV (0.87 on average) were 58% off, and 86% had the right sign. So rev-vdW-DF2 missed our pass mark (0.2 eV and 25%, with differences under 50% off and 85% right in sign). RPBE met it. Trends between faces are barely tested. No measured case had a halogen, a precursor or a large ligand, or was on Mo or a silicide.", "A random 162 steps were searched again on PET-MAD alone, about three times as hard and from another seed. In rev-vdW-DF2 its top was over 0.1 eV lower (about 14% of a typical barrier) in 24, and that much higher in 11. Only 10 of the lower ones were converged saddles that lead to the products, and those were at most 0.5 eV lower.", "As a test of the program alone, VASP made r²SCAN+rVV10 single points on the same structures for 1099 steps of smaller fragments without spin. Its barriers differed from our DFT code's by a mean 0.004 eV (0.6% of their mean size), and by at most 0.03."], "outcome": "The top is a saddle that was converged on DFT's forces, with a negative curvature along its mode. DFT relaxations from its two sides gave the structures before and after it. Those could stop at 0.05 eV/Å, so either may be a shelf and no true minimum. The saddle's mode hardly changes the reacting Si–I distance, so it's mainly another motion, such as a turn, a slide or an approach to the slab.", "top_above_the_reactants_eV": {"rev-vdW-DF2": 0.09, "r²SCAN+rVV10": 0.19, "optB88-vdW": 0.12, "RPBE": 0.27, "range": "0.18 eV, 107% of their mean size (0.10 eV without RPBE)"}, "top_above_the_free_molecule_eV": {"rev-vdW-DF2": -0.68, "r²SCAN+rVV10": -0.63, "optB88-vdW": -0.75, "RPBE": 0.57, "range": "1.32 eV, 201% of their mean size (0.12 eV without RPBE)", "signs": "differ, but only by RPBE's"}, "reaction_energy_eV": {"rev-vdW-DF2": -1.85, "r²SCAN+rVV10": -2.0, "optB88-vdW": -1.78, "RPBE": -1.56, "range": "0.44 eV, 24% of their mean size (0.22 eV without RPBE)", "signs": "agree"}, "rates": {"about": "By transition-state theory, at kT/h over the highest in free energy of the top and the two sides, with no tunnelling, diffusion or count of equivalent paths. Where two fragments meet, a constant is per site, and is to be multiplied by both coverages. The adsorbate's atoms vibrate harmonically on a rigid slab, with imaginary modes and those under 50 cm⁻¹ raised to that, which understates the entropy of what is loosely bound.", "°C": [200, 300, 400], "forward": {"rev-vdW-DF2_zero_point_change_to_the_top_eV": -0.03, "rev-vdW-DF2_prefactor_over_the_top_at_300_°C_per_s": "8.9e+12", "log10_rate_constant_per_s": {"rev-vdW-DF2": [12.3, 12.4, 12.5], "r²SCAN+rVV10": [11.2, 11.6, 11.8], "optB88-vdW": [11.9, 12.2, 12.3], "RPBE": [10.3, 10.8, 11.2], "range": [2.0, 1.6, 1.3], "range_without_RPBE": [1.1, 0.8, 0.7]}}, "backward": {"rev-vdW-DF2_zero_point_change_to_the_top_eV": -0.01, "rev-vdW-DF2_prefactor_over_the_top_at_300_°C_per_s": "6.8e+12", "log10_rate_constant_per_s": {"rev-vdW-DF2": [-7.7, -4.1, -1.6], "r²SCAN+rVV10": [-10.3, -6.2, -3.4], "optB88-vdW": [-7.3, -3.8, -1.3], "RPBE": [-6.5, -3.1, -0.7], "range": [3.8, 3.1, 2.7], "range_without_RPBE": [3.0, 2.4, 2.1]}}, "from_the_gas": {"about": "Of an ideal gas that is trapped at every collision, and then either leaves or takes this step, on 15 sites a nm².", "collisions_per_site_and_s_at_10_Pa": [3800.0, 3500.0, 3200.0], "log10_chance_per_collision": {"rev-vdW-DF2": [0.0, 0.0, -0.1], "r²SCAN+rVV10": [0.0, -0.1, -0.2], "optB88-vdW": [0.0, 0.0, 0.0], "RPBE": [-10.9, -9.6, -8.7], "range": [10.9, 9.6, 8.7], "range_without_RPBE": [0.0, 0.1, 0.2]}}}, "in_rev-vdW-DF2": {"apart": {"SiClI3*": "I to 1 Si", "SiClI2*": "Si to 1 Ni; I to 1 Si", "I*": "I to 1 Si"}, "along_the_path": {"before": {"eV_against_the_top_on_the_structures_mesh": -0.01, "parting_Si2–I5_Å": 2.47, "bonded": "I to 1 Si; I to 1 Ni"}, "top": {"eV_against_the_top_on_the_structures_mesh": 0.0, "parting_Si2–I5_Å": 2.5, "bonded": "I to 1 Si; I to 1 Ni"}, "after": {"eV_against_the_top_on_the_structures_mesh": -1.24, "parting_Si2–I5_Å": 4.21, "bonded": "Si to 1 Si; I to 1 Si (×2); I to 1 Ni"}}, "at_the_top": {"bonds_to_the_slab_Å": {"I3–Si(s)": [2.71], "I4–Ni(s)": [2.73]}, "own_bonds_Å": {"Cl1–Si2": 2.09, "Si2–I3": 2.75, "Si2–I4": 2.62, "Si2–I5": 2.5}, "bader_charge_e": -0.28, "bader_charges_e": {"Cl1": -0.7, "Si2": 1.33, "I3": -0.26, "I4": -0.26, "I5": -0.38}, "work_function_eV": {"clean": 4.92, "with_it": 5.02}, "d_band_centre_of_the_bonded_atoms_when_clean_eV": -2.02, "largest_move_of_a_slab_atom_Å": 0.17, "wavenumbers_cm-1": "36i 15 16 24 28 48 59 61 69 79 87 130 259 325 490", "structure_Å": "Cl1 0.00 0.00 5.83; Si2 0.40 0.21 3.79; I3 2.37 -1.18 2.46; I4 -1.77 -0.59 2.55; I5 0.62 2.64 3.23; Si(s) 3.46 -1.46 -0.01; Ni(s) -1.23 -0.50 -0.13"}}, "notes": ["SiClI3* is taken as it lands from the gas, with no full bond from its Si to the slab. A form with one may be much lower, and may be the one in which it lands on another face.", "In RPBE the reactant lies above the free molecule at this structure, so that method's rates here mean little."], "run_times": ["a search for a fragment's poses with the learned potential PET-MAD (95 atoms): 436 s on 16 vCPUs (AMD EPYC).", "a search for a step's saddles with the learned potential PET-MAD (95 atoms): 1,883 s on 16 vCPUs (AMD EPYC).", "rev-vdW-DF2 search for a saddle and its ends in our DFT code, with the learned potential PET-MAD choosing the steps, 2 runs (95 atoms): 701 to 2,318 s each on 16 vCPUs (AMD EPYC, Intel Xeon).", "rev-vdW-DF2 relaxation of a slab in our DFT code (90 atoms): 40 s on 16 vCPUs (AMD EPYC).", "rev-vdW-DF2 single point on a slab in our DFT code, with a search for lower electronic states, 3 runs (90 to 95 atoms): 25 to 431 s each on 16 vCPUs (AMD EPYC, Intel Xeon).", "r²SCAN+rVV10 single point on a slab in our DFT code, with a search for lower electronic states, 2 runs (90 to 95 atoms): 171 to 188 s each on 16 vCPUs (AMD EPYC).", "optB88-vdW single point on a slab in our DFT code, with a search for lower electronic states, 2 runs (90 to 95 atoms): 38 to 79 s each on 16 vCPUs (AMD EPYC, Intel Xeon).", "RPBE single point on a slab in our DFT code, with a search for lower electronic states, 2 runs (90 to 95 atoms): 40 to 44 s each on 16 vCPUs (AMD EPYC).", "searches for saddles and their ends with a learned potential, and not DFT (95 atoms): 22 s on one shared H100.", "rev-vdW-DF2 force constants of an adsorbate by finite differences in our DFT code (95 atoms): 439 s on 16 vCPUs (AMD EPYC)."]}